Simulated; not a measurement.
{"formula": "CsK2Au3As2", "space_group": "R-3m", "property": "effective masses", "method": {"name": "r²SCAN+rVV10 without spin–orbit coupling or phonons, as the bare bands' conductivity masses, averaged over each edge's carriers at 300 K", "program": "The DFT code and BoltzTraP2 26.3.1", "known_error": "In our tests against HSE06 with spin–orbit coupling, r²SCAN's mean masses were 8% off for the electrons of 12 semiconductors and 13% off for the holes of nine, which were mostly too light."}, "notes": ["A carrier's mass is the harmonic mean over directions.", "The distance to the next band is the least at one k-point, among the states within 0.1 eV of the edge.", "Spin–orbit coupling on its heavy atoms can change the masses markedly.", "Spin–orbit coupling splits a degenerate valence top, and can make the holes' density-of-states mass lighter.", "Coordinates of k are in the reciprocal axes of the conventional cell.", "The remaining notes are on the crystal's structure and ground state.", "The gap in r²SCAN+rVV10 is typically 20 to 30% too narrow, by our tests.", "With spin–orbit coupling a gap in r²SCAN+rVV10 is usually too narrow, so it needn't be nearer the real one than the gap without."], "structure": {"cell": {"a": 6.143, "c": 20.599}, "sites": [["Cs", "3a", 0, 0, 0], ["K", "6c", 0, 0, 0.4154], ["Au", "9d", 0.5, 0, 0.5], ["As", "6c", 0, 0, 0.2528]], "relaxed_in": "r²SCAN+rVV10", "starting_structure": "a calculated one, made by putting other elements into a structure from the Materials Project or the Crystallography Open Database and relaxing it with the learned potential PET-OMat"}, "values": {"electron_mass_mₑ": 0.23, "electron_masses_by_direction_mₑ": {"in the ab plane": 0.18, "along c": 0.5}, "electron_density_of_states_mass_mₑ": 0.24, "effective_density_of_conduction_states_at_300_K_per_cm3": 3e+18, "conduction_bottom_at": "zone-boundary point k = (0, 0, 1.5)", "distance_to_the_next_conduction_band_eV": 0.63, "hole_mass_mₑ": 0.51, "hole_masses_by_direction_mₑ": {"in the ab plane": 0.39, "along c": 1.5}, "hole_density_of_states_mass_mₑ": 1.1, "effective_density_of_valence_states_at_300_K_per_cm3": 3e+19, "valence_top_at": "zone-boundary point k = (0, 0, 1.5)", "distance_to_the_next_valence_band_eV": 0.0}, "ground_state": {"method": "r²SCAN+rVV10", "program": "dft", "energy_above_hull_meV_per_atom": 0, "magnetic_order": "none"}, "notes_on_the_results": {"notes": ["Two bands meet at the valence top, to within 5 meV."]}, "run_times": {"this_property": ["r²SCAN+rVV10 single point with band energies (8 atoms, 50 k-points, bands at 32 k-points): 17 s on 4 vCPUs (Intel Xeon).", "r²SCAN+rVV10 single point with band energies, 5 runs (8 atoms, 50 k-points): from 9 s (bands at 179 k-points) to 14 s (bands at 320 k-points) on 16 vCPUs (AMD EPYC), summing to 57 s.", "BoltzTraP2, band interpolation and Boltzmann transport (8 atoms, 3 bands, 624 irreducible k-points): 22 s on 4 vCPUs (AMD EPYC).", "Together these used 18 vCPU-minutes."]}}